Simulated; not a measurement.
{"formula": "Cs2NaMo3F12", "space_group": "R-3m", "property": "refractive index and optical absorption", "method": {"name": "r²SCAN+U by independent particles, moved to HSE06's gap, without excitons, local fields, phonons or spin–orbit coupling", "program": "dft", "known_error": "We have no test on magnets, and in our tests on 54 other crystals with direct gaps over 1.2 eV, it missed the refractive index measured below the gap by 3% on average."}, "notes": ["In a magnet one shift for all transitions is crude, and those within an ion's own shell, which colour many such crystals, are missing.", "The onsets share the error of HSE06's gap. In our one test on a magnet of a 4d or 5d metal HSE06's gap was about 2 eV wider than the measured one, and in 44 magnetic insulators of 3d metals it missed by 0.7 eV on average.", "The remaining notes are on the crystal's structure and ground state.", "The gap in r²SCAN+U may be too narrow, but a U on Mo or W can also open a gap in a crystal that is really a metal.", "r²SCAN+U can choose the wrong magnetic order, or give one to a crystal that really has none."], "caution": "The crystal's structure or ground state is in some doubt; see the notes after the results.", "structure": {"cell": {"a": 7.723, "c": 19.083}, "sites": [["Cs", "6c", 0, 0, 0.3667], ["Na", "3a", 0, 0, 0], ["Mo", "9d", 0.5, 0, 0.5], ["F", "18h", 0.1343, 0.8657, 0.1847], ["F", "18h", 0.1456, 0.8544, 0.9384]], "relaxed_in": "r²SCAN+U (U = 2.7 eV on Mo)", "starting_structure": "a calculated one from the Alexandria database"}, "values": {"refractive_index_at_long_wavelengths": 1.53, "electronic_permittivity": 2.35, "refractive_index_at_589_nm": 1.55, "refractive_index_at_589_nm_by_polarisation": {"across c": 1.54, "along c": 1.57}, "birefringence_at_long_wavelengths": 0.028, "birefringence_at_589_nm": 0.029, "abbe_number": 53, "onset_of_direct_absorption_at_1_per_μm_eV": 4.82, "onset_above_band_gap_eV": 1.32, "onset_of_direct_absorption_at_10_per_μm_eV": 7.67, "direct_absorption_at_589_nm_per_μm": 0, "efficiency_of_an_ideal_solar_cell_0.5_μm_thick_by_direct_absorption_percent": 0.0}, "ground_state": {"method": "r²SCAN+U", "program": "dft", "energy_above_hull_meV_per_atom": 20, "magnetic_order": "ferromagnetic", "kind_of_order_is_decided_in_this_method": false}, "notes_on_the_results": {"notes": ["Every transition is moved up by 0.14 eV, which makes the least direct gap 3.92 eV, as in HSE06. The band gap in HSE06 is 3.50 eV, and without a phonon or the flip of a spin nothing is absorbed between the two.", "The transition across r²SCAN+U's least direct gap, at Γ, is forbidden or nearly so: its Kane energy 2|p|²/m is under 0.01 eV. No transition at that point up to 3.0 eV higher has a mean Kane energy of 1 eV.", "Direct absorption that is under 1 per μm, but can still matter in a thick piece, begins at the least direct gap of 3.92 eV.", "Some polarisation reaches 1 per μm at 4.81 eV, and at 6.39 eV all of them do, a spread of 1.59 eV. By axis, it is first reached at 4.81 eV across c and 6.39 eV along c.", "Up to 11 eV, the mean ε₂, smoothed by 0.1 eV, has peaks of 0.22 at 5.2 eV and 2.9 at 9.8 eV.", "The remaining notes are on the crystal's structure and ground state.", "The magnetic order is undecided, since the lowest states are too close to rank with confidence."]}, "run_times": {"this_property": ["HSE06 single point with band energies (18 atoms, 16 k-points, bands at 3 k-points, spin-polarised): 38 s on 16 vCPUs (Intel Xeon).", "PBEsol+U single point (18 atoms, 2×2×2 k-mesh, spin-polarised): 10 s on 4 vCPUs (Intel Xeon).", "HSE06 single point (18 atoms, 16 k-points, spin-polarised): 21 s on 16 vCPUs (Intel Xeon).", "r²SCAN+U single point with independent-particle optics (18 atoms, 128 k-points, 161 bands, k·p interpolation between the k-points, spin-polarised): 56 s on 16 vCPUs (Intel Xeon).", "r²SCAN+U single point with independent-particle optics (18 atoms, 128 k-points, 1 k-point for the optics, 51 empty bands, spin-polarised): 32 s on 16 vCPUs (Intel Xeon).", "Together these used 40 vCPU-minutes."]}}